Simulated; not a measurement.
{"formula": "KNa5Bi2", "space_group": "P3m1", "property": "effective masses", "method": {"name": "r²SCAN+rVV10 without spin–orbit coupling or phonons, as the bare bands' conductivity masses, averaged over each edge's carriers at 300 K", "program": "The DFT code and BoltzTraP2 26.3.1", "known_error": "In our tests on two lead chalcogenides, of whose gaps spin–orbit coupling takes much, masses without it were about four times the measured ones or more."}, "notes": ["A carrier's mass is the harmonic mean over directions.", "The distance to the next band is the least at one k-point, among the states within 0.1 eV of the edge.", "A density-of-states mass gives the effective density of states at 300 K, and can lie under the conductivity mass where a band isn't parabolic.", "Spin–orbit coupling splits a degenerate valence top, and can make the holes' density-of-states mass lighter.", "The remaining notes are on the crystal's structure and ground state.", "Without spin–orbit coupling, the gap in r²SCAN+rVV10 of a compound of Pb, Bi or Po can be far wider than the real one, as it is in PbTe and Bi₂Te₃.", "With spin–orbit coupling a gap in r²SCAN+rVV10 is usually too narrow, so it needn't be nearer the real one than the gap without."], "caution": "Some of these results are doubtful; see the notes after them.", "values": {"electron_mass_mₑ": 0.064, "electron_masses_by_direction_mₑ": {"in the ab plane": 0.056, "along c": 0.087}, "electron_density_of_states_mass_mₑ": 0.057, "effective_density_of_conduction_states_at_300_K_per_cm3": 3.4e+17, "conduction_bottom_at": "Γ", "distance_to_the_next_conduction_band_eV": 1.73, "hole_mass_mₑ": 1.5, "hole_masses_by_direction_mₑ": {"in the ab plane": 1.0, "along c": 47}, "hole_density_of_states_mass_mₑ": 3.9, "effective_density_of_valence_states_at_300_K_per_cm3": 1.9e+20, "valence_top_at": "A", "distance_to_the_next_valence_band_eV": 0.0}, "structure": {"cell": {"a": 5.465, "c": 10.056}, "sites": [["K", "1a", 0, 0, 0], ["Na", "1a", 0, 0, 0.3355], ["Na", "1b", "1/3", "2/3", 0.4924], ["Na", "1b", "1/3", "2/3", 0.8181], ["Na", "1c", "2/3", "1/3", 0.1989], ["Na", "1c", "2/3", "1/3", 0.6474], ["Bi", "1a", 0, 0, 0.6526], ["Bi", "1b", "1/3", "2/3", 0.1748]], "relaxed_in": "r²SCAN+rVV10", "starting_structure": "a calculated one from the Open Quantum Materials Database"}, "ground_state": {"method": "r²SCAN+rVV10", "program": "dft", "energy_above_hull_meV_per_atom": 22, "magnetic_order": "none"}, "notes_on_the_results": {"notes": ["Spin–orbit coupling, which is left out, takes much of HSE06's gap, so the real masses may be far from these, and even several times lighter.", "Two bands meet at the valence top, to within 5 meV.", "With spin–orbit coupling HSE06 leaves little or no gap, so the real crystal may be a semimetal without these band edges."]}, "run_times": {"this_property": ["r²SCAN+rVV10 single point with band energies (8 atoms, 108 k-points, bands at 31 k-points): 17 s on 4 vCPUs (Intel Xeon).", "r²SCAN+rVV10 single point with band energies, 5 runs (8 atoms, 108 k-points): from 12 s (bands at 187 k-points) to 23 s (bands at 320 k-points) on 16 vCPUs (Intel Xeon), summing to 78 s.", "BoltzTraP2, band interpolation and Boltzmann transport (8 atoms, 6 bands, 515 irreducible k-points): 16 s on 4 vCPUs (Intel Xeon).", "Together these used 23 vCPU-minutes."]}}